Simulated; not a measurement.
{"formula": "MgCd2ZnTe4", "space_group": "I-4", "property": "effective masses", "method": {"name": "r²SCAN+rVV10 without spin–orbit coupling or phonons, as the bare bands' conductivity masses, averaged over each edge's carriers at 300 K", "program": "The DFT code and BoltzTraP2 26.3.1", "known_error": "In our tests against HSE06 with spin–orbit coupling, r²SCAN's mean masses were 8% off for the electrons of 12 semiconductors and 13% off for the holes of nine, which were mostly too light."}, "notes": ["A carrier's mass is the harmonic mean over directions.", "The distance to the next band is the least at one k-point, among the states within 0.1 eV of the edge.", "Spin–orbit coupling on its heavy atoms can change the masses markedly.", "The remaining notes are on the crystal's structure and ground state.", "The gap in r²SCAN+rVV10 is typically 20 to 30% too narrow, by our tests.", "With spin–orbit coupling a gap in r²SCAN+rVV10 is usually too narrow, so it needn't be nearer the real one than the gap without."], "structure": {"cell": {"a": 6.389, "c": 12.758}, "sites": [["Mg", "2a", 0, 0, 0], ["Cd", "2b", 0, 0, 0.5], ["Cd", "2c", 0, 0.5, 0.25], ["Zn", "2d", 0, 0.5, 0.75], ["Te", "8g", 0.2346, 0.2595, 0.871]], "relaxed_in": "r²SCAN+rVV10", "starting_structure": "a calculated one from the Open Quantum Materials Database"}, "values": {"electron_mass_mₑ": 0.14, "electron_masses_by_direction_mₑ": {"in the ab plane": 0.14, "along c": 0.14}, "electron_density_of_states_mass_mₑ": 0.13, "effective_density_of_conduction_states_at_300_K_per_cm3": 1.2e+18, "conduction_bottom_at": "Γ", "distance_to_the_next_conduction_band_eV": 1.01, "hole_mass_mₑ": 0.66, "hole_masses_by_direction_mₑ": {"in the ab plane": 0.66, "along c": 0.66}, "hole_density_of_states_mass_mₑ": 1.8, "effective_density_of_valence_states_at_300_K_per_cm3": 5.9e+19, "valence_top_at": "Γ", "distance_to_the_next_valence_band_eV": 0.0}, "ground_state": {"method": "r²SCAN+rVV10", "program": "dft", "energy_above_hull_meV_per_atom": 8, "magnetic_order": "none"}, "run_times": {"this_property": ["r²SCAN+rVV10 single point with band energies (8 atoms, 32 k-points, bands at 34 k-points): 20 s on 4 vCPUs (AMD EPYC).", "r²SCAN+rVV10 single point with band energies, 5 runs (8 atoms, 32 k-points): from 19 s (bands at 202 k-points) to 49 s (bands at 263 k-points) on 16 vCPUs, summing to 2.5 min.", "BoltzTraP2, band interpolation and Boltzmann transport (8 atoms, 4 bands, 731 irreducible k-points): 15 s on 4 vCPUs (Intel Xeon).", "Together these used 42 vCPU-minutes."]}}